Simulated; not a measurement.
{"material": "ZrO2 with Si on 6.25% of the cation sites, as a (111) film at -1% biaxial strain", "wanted": "its permittivity, stiffness and piezoelectric constants", "series": ["Fluorite oxides with 2 Si on cation sites, in a cell of 32 formula units, as a (111) film at -1% strain: the host changes", "ZrO2 with 2 Si on cation sites, in a cell of 32 formula units, as a (111) film: the strain changes", "ZrO2 with 2 X on cation sites, in a cell of 32 formula units, as a (111) film at -1% strain: the element X changes"], "method": "Plane-wave PAW DFT in our DFT code, at 0 K, in a neutral periodic cell of 32 formula units, Zr30Si2O64, with a smooth cutoff centred at 570 eV (510 in HSE06). Structures were searched with the learned potential PET-MAD, and relaxed on the forces of r²SCAN+rVV10. The cations are in one fixed quasi-random arrangement. The search for the tetragonal phase leans against forms in which Hf and Zr lose their eighth bond, so such a form can lie lower. The film is a bulk cell with no surfaces, whose plane is held at this strain from the same composition's stress-free polar phase (positive is tensile). It can stretch and shear out of that plane. The other phases are clamped to that plane, each in the lowest of the orientations that fit it best. One that wasn't found may last in an orientation that fits less well. Values in r²SCAN, PBEsol and LDA are each relaxed again in that functional, on its own lattice. Gaps are between the last filled and the first empty level on four k-points that include Γ, after a search for lower electronic states, and HSE06's are on the r²SCAN+rVV10 structures. Optical permittivities and Born charges are by perturbation theory, on k-points that our DFT code refines. The ions' harmonic response, the stiffness and the Berry phases are by finite differences on the k-point (¼, ¼, ¼).", "definitions": "Permittivities are relative and at fixed strain, stiffnesses are at fixed field, and piezoelectric constants are the proper ones. All are those of one domain, with no part from moving walls, hopping defects or a change of phase. Axes 1, 2 and 3 are x, y and z, which lie along or near each cell's a, b and c. In the polar phase a is the long axis, and c points along the polarisation as counted from the fluorite structure. The tetragonal phase has a cell like the fluorite's, and its fourfold axis is that of its largest shift, which is usually a. d33f is along the normal of the film, with the plane across it clamped. A mean is a third of the trace. Stiffnesses are the slopes of the stress in the strained state, and C13 is that of σ3. The effective polar frequency is that at which one vibration with all the Born charges' strength would give the ions' part of the permittivity. The shifts are means along axis 3, for a field or a strain along it, and linearity is tested only there. Coordinations are Hoppe's effective ones.", "known_errors": ["Mean errors of r²SCAN+rVV10 against measurements at room temperature, with marks that were set beforehand: monoclinic and polar fluorites' static permittivity, 17% on 4 values (mark 25%); bulk yttria-stabilised zirconia's static permittivity, 21% on 4 values (mark 20%) and 44% on 1 change with doping, which misses; doped tetragonal and cubic films' static permittivity, 41% on 6 values (mark 25%), which misses; yttria-stabilised zirconia's optical permittivity, 9% on 1 value (mark 10%).", "For HfO2 and its alloys alone, the sizes were off by these amounts: static permittivity −31 to +145% (8 values).", "For ZrO2 and its alloys alone, the sizes were off by these amounts: static permittivity −11 to +27% (6 values); optical permittivity +9% (1 value).", "Laboratories differ by up to about half on these permittivities. Stiffnesses, piezoelectric constants, strained films and uncompensated vacancies weren't checked against measurements.", "Against denser k-meshes, in one or two doped cells, the semilocal permittivities, stiffnesses and e33 moved by 0.2% at most, and the shears' e by under 2%, but the one k-point splits tetragonal HfO2's two equal principal values by up to 6%.", "In 16 polar cells VASP, along our DFT code's patterns of shifts, differed on average by 2.9% in the ions' part of ε33, 3.7% in e33 and 0.6% in C33.", "In 3 doped hafnias, the standard deviation between two or three quasi-random arrangements was 0 to 2% in the monoclinic phase's mean static permittivity, 1 to 5% in the polar one's, 18 to 39% in the tetragonal one's and 7 to 43% in e33.", "In 5 doped zirconias, the standard deviation between two or three quasi-random arrangements was 0 to 1% in the monoclinic phase's mean static permittivity, 1 to 10% in the polar one's, 2 to 7% in the tetragonal one's and 3 to 32% in e33."], "doubts": ["Some of these results are doubtful; see the notes after them."], "phases": {"polar orthorhombic (Pca2₁)": {"mean_static_permittivity": {"r²SCAN+rVV10": 27.2, "r²SCAN": 27.9, "PBEsol": 28.5, "LDA": 27.9}, "static_permittivity_normal_to_the_film": {"r²SCAN+rVV10": 28.2, "r²SCAN": 29.0, "PBEsol": 30.0, "LDA": 29.1}, "static_permittivity_11_22_33": {"r²SCAN+rVV10": [19.3, 28.6, 33.8], "r²SCAN": [19.7, 30.0, 34.2], "PBEsol": [20.4, 30.3, 34.8], "LDA": [20.1, 28.7, 34.9]}, "mean_optical_permittivity": {"r²SCAN+rVV10": 4.92, "r²SCAN": 4.9, "PBEsol": 5.37, "LDA": 5.38}, "e33_C_per_m2": {"r²SCAN+rVV10": -1.88, "r²SCAN": -1.75, "PBEsol": -1.89, "LDA": -2.52}, "e31_C_per_m2": {"r²SCAN+rVV10": -1.34, "r²SCAN": -1.67, "PBEsol": -1.42, "LDA": -1.13}, "e32_C_per_m2": {"r²SCAN+rVV10": -1.86, "r²SCAN": -1.82, "PBEsol": -1.94, "LDA": -2.19}, "e15_C_per_m2": {"r²SCAN+rVV10": -0.2, "r²SCAN": -0.26, "PBEsol": -0.18, "LDA": -0.18}, "e24_C_per_m2": {"r²SCAN+rVV10": 0.93, "r²SCAN": 0.88, "PBEsol": 0.97, "LDA": 1.2}, "d33f_pm_per_V": {"r²SCAN+rVV10": -5.54, "r²SCAN": -8.17, "PBEsol": -5.4, "LDA": -3.13}, "C11_C22_C33_GPa": {"r²SCAN+rVV10": [326, 378, 384], "r²SCAN": [300, 372, 380], "PBEsol": [310, 349, 360], "LDA": [358, 383, 375]}, "C23_C13_C12_GPa": {"r²SCAN+rVV10": [135, 112, 130], "r²SCAN": [132, 97, 118], "PBEsol": [121, 104, 119], "LDA": [141, 130, 157]}, "C44_C55_C66_GPa": {"r²SCAN+rVV10": [76, 41, 92], "r²SCAN": [75, 30, 85], "PBEsol": [70, 34, 89], "LDA": [78, 58, 105]}, "gap_eV": {"r²SCAN+rVV10": 4.32, "r²SCAN": 4.34, "PBEsol": 3.81, "LDA": 3.89, "HSE06": 5.45}, "lattice_constants_A": {"r²SCAN+rVV10": [5.276, 5.032, 5.045], "r²SCAN": [5.299, 5.044, 5.061], "PBEsol": [5.264, 5.02, 5.032], "LDA": [5.228, 4.968, 4.984]}, "what_explains_them_in_r²SCAN+rVV10": {"angles_deg": [89.2, 89.4, 89.4], "volume_per_cation_site_A3": 33.48, "density_g_per_cm3": 5.916, "by_element": {"Si": {"coordination": 4.9, "bond_A": 1.735, "bader_charge_e": 3.31, "mean_born_charge_e": 4.19, "shift_against_O_pm_per_MV_per_cm": 0.5, "shift_against_O_pm_per_percent_of_strain": 0.65}, "Zr": {"coordination": 6.4, "bond_A": 2.126, "bader_charge_e": 2.69, "mean_born_charge_e": 5.34, "shift_against_O_pm_per_MV_per_cm": 1.29, "shift_against_O_pm_per_percent_of_strain": -1.38}, "O": {"coordination": 3.0, "bond_A": 2.079, "bader_charge_e": -1.36, "mean_born_charge_e": -2.64}}, "mean_stress_in_the_plane_GPa": -3.9, "anions'_mean_polar_shift_A": 0.219, "effective_polar_frequency_per_cm": 291, "ions'_part_of_the_permittivity_33": {"linear": 28.9, "between fields of ±1 MV/cm": 29.0}, "with_the_ions_clamped": {"e33_C_per_m2": 0.54, "C33_GPa": 459}, "ions'_part_of_e33_C_per_m2": {"linear": -2.43, "between strains of ±0.5%": -2.43}}}, "tetragonal (P4₂/nmc)": {"orientation": "It has its fourfold axis at about 55° to the film's normal.", "mean_static_permittivity": {"r²SCAN+rVV10": 65.1, "r²SCAN": 98.9, "PBEsol": 263.5, "LDA": 38.8}, "static_permittivity_normal_to_the_film": {"r²SCAN+rVV10": 81.4, "r²SCAN": 131.7, "PBEsol": 381.3, "LDA": 41.3}, "static_permittivity's_principal_values": {"r²SCAN+rVV10": [19.6, 45.0, 130.6], "r²SCAN": [19.6, 48.5, 228.5], "PBEsol": [20.9, 50.4, 719.2], "LDA": [21.0, 41.6, 53.9]}, "mean_optical_permittivity": {"r²SCAN+rVV10": 4.96, "r²SCAN": 4.94, "PBEsol": 5.42, "LDA": 5.42}, "gap_eV": {"r²SCAN+rVV10": 4.59, "r²SCAN": 4.6, "PBEsol": 4.06, "LDA": 4.08, "HSE06": 5.73}, "lattice_constants_A": {"r²SCAN+rVV10": [5.245, 5.061, 5.057], "r²SCAN": [5.267, 5.072, 5.067], "PBEsol": [5.226, 5.05, 5.045], "LDA": [5.16, 5.012, 5.008]}, "share_of_Hf_and_Zr_with_eight_bonds_of_those_that_vacancies_allow": {"r²SCAN+rVV10": 0.73, "r²SCAN": 0.73, "PBEsol": 0.8, "LDA": 0.87}, "what_explains_them_in_r²SCAN+rVV10": {"angles_deg": [88.8, 89.6, 89.4], "volume_per_cation_site_A3": 33.55, "density_g_per_cm3": 5.904, "by_element": {"Si": {"coordination": 4.0, "bond_A": 1.674, "bader_charge_e": 3.3, "mean_born_charge_e": 3.89, "shift_against_O_pm_per_MV_per_cm": 1.97}, "Zr": {"coordination": 6.4, "bond_A": 2.137, "bader_charge_e": 2.7, "mean_born_charge_e": 5.39, "shift_against_O_pm_per_MV_per_cm": 2.21}, "O": {"coordination": 2.9, "bond_A": 2.077, "bader_charge_e": -1.37, "mean_born_charge_e": -2.65}}, "mean_stress_in_the_plane_GPa": 0.4, "anions'_mean_tetragonal_shift_along_a_b_c_A": [0.32, 0.0, 0.08], "effective_polar_frequency_per_cm": 177, "ions'_part_of_the_permittivity_33": {"linear": 55.9, "between fields of ±1 MV/cm": 52.6}}}, "monoclinic (P2₁/c)": {"orientation": "It has its long axis (when stress-free) at about 55° to the film's normal, its twofold axis at about 55° to the film's normal and the normal within its acute angle.", "mean_static_permittivity": {"r²SCAN+rVV10": 24.8, "r²SCAN": 24.3, "PBEsol": 25.8}, "static_permittivity_normal_to_the_film": {"r²SCAN+rVV10": 21.7, "r²SCAN": 21.6, "PBEsol": 22.9}, "static_permittivity's_principal_values": {"r²SCAN+rVV10": [17.5, 23.6, 33.2], "r²SCAN": [17.3, 23.7, 31.8], "PBEsol": [18.0, 25.1, 34.2]}, "mean_optical_permittivity": {"r²SCAN+rVV10": 4.77, "r²SCAN": 4.74, "PBEsol": 5.21}, "gap_eV": {"r²SCAN+rVV10": 4.62, "r²SCAN": 4.59, "PBEsol": 4.01, "HSE06": 5.74}, "lattice_constants_A": {"r²SCAN+rVV10": [5.045, 5.203, 5.396], "r²SCAN": [5.056, 5.224, 5.421], "PBEsol": [5.039, 5.163, 5.379]}, "no_value": {"LDA": "It relaxed to a structure nearer to the tetragonal phase. It ended 0.28 Å rms from the pure tetragonal phase, with 3 atoms over 0.7 Å from its sites, and 10% of the way to the antipolar phase."}, "what_explains_them_in_r²SCAN+rVV10": {"angles_deg": [83.8, 88.0, 90.1], "volume_per_cation_site_A3": 35.18, "density_g_per_cm3": 5.63, "by_element": {"Si": {"coordination": 4.0, "bond_A": 1.669, "bader_charge_e": 3.29, "mean_born_charge_e": 3.96, "shift_against_O_pm_per_MV_per_cm": 4.05}, "Zr": {"coordination": 6.2, "bond_A": 2.124, "bader_charge_e": 2.69, "mean_born_charge_e": 5.33, "shift_against_O_pm_per_MV_per_cm": 1.04}, "O": {"coordination": 2.9, "bond_A": 2.072, "bader_charge_e": -1.36, "mean_born_charge_e": -2.62}}, "mean_stress_in_the_plane_GPa": 1.2, "effective_polar_frequency_per_cm": 301, "ions'_part_of_the_permittivity_33": {"linear": 13.9, "between fields of ±1 MV/cm": 27.2}}}}, "changes": {"from": "ZrO2 with Si on 6.25% of the cation sites, as a (111) film at 0% biaxial strain", "the polar phase's static permittivity normal to the film": {"r²SCAN+rVV10": 1.2, "r²SCAN": 1.3, "PBEsol": 1.8, "LDA": 2.1, "methods_agree_on_the_sign": "yes", "note": "In at least one method the other case's polar cell is far from its pure phase."}, "the polar phase's e33, in C/m²": {"r²SCAN+rVV10": -0.28, "r²SCAN": -0.25, "PBEsol": -0.34, "LDA": -0.84, "methods_agree_on_the_sign": "yes", "note": "In at least one method the other case's polar cell is far from its pure phase."}, "the polar phase's d33 with its plane clamped, in pm/V": {"r²SCAN+rVV10": -2.41, "r²SCAN": -4.11, "PBEsol": -2.43, "LDA": -1.0, "methods_agree_on_the_sign": "yes", "note": "In at least one method the other case's polar cell is far from its pure phase."}, "the tetragonal phase's static permittivity normal to the film, with its fourfold axis at about 55° to the film's normal": {"r²SCAN+rVV10": 41.2, "r²SCAN": 84.1, "PBEsol": 343.5, "LDA": 9.3, "methods_agree_on_the_sign": "yes"}, "the monoclinic phase's static permittivity normal to the film, with its long axis (when stress-free) at about 55° to the film's normal, its twofold axis at about 55° to the film's normal and the normal within its acute angle": {"r²SCAN+rVV10": -0.5, "r²SCAN": -0.5, "PBEsol": -1.2, "methods_agree_on_the_sign": "yes", "note": "In at least one method the other case's monoclinic cell is far from its pure phase."}}, "r²SCAN+rVV10_structure_of_the_polar_phase": {"cell_A": [[10.552, 0.068, 0.07], [0.046, 10.064, 0.07], [0.046, 0.068, 10.09]], "fractional_positions": {"Si": "0.9521 0.0423 0.0228; 0.7858 0.5013 0.7349", "Zr": "0.9875 0.9895 0.4961; 0.0151 0.7644 0.7574; 0.0199 0.7634 0.2393; 0.9801 0.4933 0.9903; 0.9936 0.4988 0.5014; 0.0094 0.2377 0.7399; 0.0149 0.2593 0.2550; 0.7616 0.9841 0.7559; 0.7611 0.9977 0.2490; 0.7310 0.7344 0.9797; 0.7395 0.7568 0.4965; 0.7712 0.4913 0.2578; 0.7249 0.2715 0.0004; 0.7422 0.2665 0.5190; 0.5004 0.9952 0.9961; 0.4891 0.9915 0.5035; 0.5117 0.7434 0.7460; 0.5215 0.7559 0.2478; 0.4748 0.4881 0.0051; 0.4850 0.4975 0.5006; 0.5102 0.2535 0.7532; 0.5206 0.2602 0.2628; 0.2641 0.9827 0.7577; 0.2735 0.9906 0.2466; 0.2364 0.7546 0.9942; 0.2349 0.7594 0.4984; 0.2555 0.4866 0.7470; 0.2620 0.4874 0.2505; 0.2282 0.2483 0.9972; 0.2425 0.2517 0.4975", "O": "0.8553 0.8429 0.8651; 0.8864 0.8599 0.6174; 0.8639 0.8576 0.3627; 0.9286 0.9045 0.1097; 0.9187 0.5893 0.8115; 0.8135 0.5914 0.5858; 0.9307 0.5984 0.3320; 0.8241 0.6013 0.0871; 0.8224 0.3864 0.8669; 0.8933 0.3767 0.6372; 0.8706 0.3565 0.3821; 0.8868 0.3591 0.1214; 0.9307 0.0859 0.8649; 0.8423 0.1160 0.6156; 0.9271 0.0975 0.3337; 0.8216 0.1123 0.0847; 0.6101 0.8716 0.8670; 0.6414 0.8935 0.6205; 0.6153 0.8944 0.3695; 0.6629 0.8789 0.1159; 0.6819 0.6172 0.8107; 0.5665 0.6639 0.5636; 0.6830 0.6546 0.3255; 0.5647 0.6528 0.0667; 0.5793 0.3609 0.8985; 0.6594 0.4009 0.6567; 0.6211 0.3936 0.3919; 0.6347 0.3975 0.1371; 0.6711 0.1343 0.8502; 0.5809 0.1574 0.5842; 0.6850 0.1568 0.3444; 0.5777 0.1447 0.1015; 0.3687 0.8489 0.8753; 0.3871 0.8538 0.6256; 0.3689 0.8552 0.3751; 0.4108 0.8673 0.1249; 0.4226 0.5860 0.8238; 0.3179 0.5931 0.5761; 0.4319 0.5902 0.3207; 0.3131 0.5887 0.0784; 0.3433 0.3556 0.8749; 0.3931 0.3575 0.6249; 0.3678 0.3600 0.3781; 0.3849 0.3481 0.1291; 0.4279 0.0888 0.8268; 0.3251 0.0912 0.5800; 0.4306 0.0978 0.3353; 0.3225 0.0887 0.0683; 0.1196 0.8869 0.8778; 0.1358 0.8925 0.6262; 0.1154 0.8941 0.3754; 0.1693 0.8635 0.1414; 0.1667 0.6414 0.8323; 0.0703 0.6580 0.5817; 0.1773 0.6519 0.3309; 0.0630 0.6526 0.0720; 0.0893 0.3743 0.8698; 0.1402 0.3831 0.6211; 0.1159 0.3912 0.3736; 0.1339 0.3844 0.1209; 0.1774 0.1523 0.8180; 0.0750 0.1527 0.5685; 0.1835 0.1580 0.3195; 0.0647 0.1348 0.0795"}}, "notes_on_the_results": {"doubts": ["In r²SCAN the polar cell lies 25% of the way from the pure phase to the tetragonal phase, so its piezoelectric constants can be far from an undistorted one's.", "In r²SCAN+rVV10 and r²SCAN the tetragonal cell has distorted with the cell's own period, and only 73% of the Hf and Zr that could have eight bonds keep them. That can halve its permittivity.", "The methods disagree widely on the tetragonal phase's mean static permittivity: from 38.8 to 263.5.", "In every method the monoclinic cell lies 33 to 37% of the way from the pure phase to the tetragonal phase, so its permittivity can be far from an undistorted one's.", "The monoclinic phase's ions don't respond linearly to fields of ±1 MV/cm in r²SCAN+rVV10, so its linear values may hold only for much smaller ones."]}, "run_times": ["one phase's search with PET-MAD, and its r²SCAN+rVV10 relaxations in our DFT code, 6 runs (96 atoms): 314 to 563 s each on 4 vCPUs (AMD EPYC).", "one phase's r²SCAN+rVV10 relaxations in our DFT code as a clamped film, with starts and steps from PET-MAD, 3 runs (96 atoms): 110 to 1,471 s each on 8 vCPUs (AMD EPYC, Intel Xeon).", "r²SCAN+rVV10 relaxations and responses to fields and strains, for 3 phases, in our DFT code (96 atoms): 6,861 s on 16 vCPUs (Intel Xeon Platinum 8259CL).", "the phases relaxed again in r²SCAN, in our DFT code, with steps from PET-MAD (96 atoms): 367 s on 8 vCPUs (AMD EPYC).", "r²SCAN relaxations and responses to fields and strains, for 3 phases, in our DFT code (96 atoms): 3,206 s on 16 vCPUs (Intel Xeon).", "the phases relaxed again in PBEsol, in our DFT code, with steps from PET-MAD (96 atoms): 188 s on 8 vCPUs (Intel Xeon).", "PBEsol relaxations and responses to fields and strains, for 3 phases, in our DFT code (96 atoms): 1,395 s on 16 vCPUs (Intel Xeon 6975P-C).", "the phases relaxed again in LDA, in our DFT code, with steps from PET-MAD (96 atoms): 396 s on 8 vCPUs (Intel Xeon).", "LDA relaxations and responses to fields and strains, for 2 phases, in our DFT code (96 atoms): 438 s on 16 vCPUs (AMD EPYC).", "HSE06 single points in our DFT code, with a search for lower electronic states (96 atoms): 23 s on one H100."]}